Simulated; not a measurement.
{"material": "amorphous Ta₇₃Ti₁₉Zr₈ oxide", "nominal_atomic_percent": {"O": 70.28, "Ta": 21.69, "Ti": 5.65, "Zr": 2.38}, "how_its_cells_were_made": "The learned potential PET-MAD-S 1.6 cooled 6 melts of about 101 atoms (starting temperature 3900 to 4500 K) at 87 to 99 K/ps, with its pressure corrected to DFT's, to 45% of their starting temperature, and then to 300 K in a few ps. VASP, in r²SCAN+rVV10 without spin, then relaxed each glass's atoms and volume at 0 K. Springs kept the hot anions from pairing. So fast a quench leaves more disorder than a real glass has, and the composition may really crystallise or unmix.", "cell": "Number 1 of 6. One cell's values scatter about the glass's.", "atoms_in_the_cell": {"O": 71, "Ta": 22, "Ti": 6, "Zr": 2}, "structure": {"method": "A learned potential's quench, last relaxed in r²SCAN+rVV10 by our DFT code.", "cubic_cell_side_angstrom": 11.042, "positions_angstrom": {"O": [[1.87, 2.18, 3.49], [8.47, 3.48, 6.18], [8.29, 10.01, 4.49], [5.25, 4.67, 1.5], [5.0, 9.01, 6.51], [2.65, 8.76, 10.88], [1.24, 10.93, 11.04], [3.22, 0.1, 2.64], [10.5, 3.75, 3.44], [9.96, 1.05, 10.53], [1.93, 3.96, 8.42], [2.56, 9.67, 5.29], [6.69, 6.25, 10.57], [9.62, 7.11, 7.12], [5.29, 9.02, 3.95], [2.31, 6.64, 7.08], [2.37, 2.24, 0.77], [10.79, 1.61, 1.93], [3.77, 7.03, 5.14], [9.11, 1.0, 6.67], [0.98, 8.91, 2.22], [9.97, 9.67, 0.67], [7.66, 7.89, 8.64], [2.73, 5.48, 10.42], [10.42, 9.82, 6.99], [1.27, 6.06, 4.33], [0.75, 7.01, 0.65], [10.78, 5.64, 9.74], [7.45, 9.2, 11.01], [1.39, 5.01, 1.99], [2.98, 7.25, 2.63], [0.46, 0.27, 4.59], [2.86, 9.23, 8.21], [10.39, 8.86, 4.63], [6.19, 0.37, 5.09], [3.11, 1.38, 5.68], [7.8, 3.66, 10.95], [8.18, 0.83, 1.65], [7.73, 6.0, 1.83], [5.35, 7.75, 1.57], [8.99, 1.32, 4.33], [10.49, 4.52, 6.95], [7.28, 9.96, 7.17], [7.98, 8.44, 2.46], [5.32, 4.72, 9.18], [5.2, 2.56, 10.77], [0.04, 8.51, 9.52], [7.47, 7.87, 5.22], [8.0, 3.52, 2.78], [6.0, 3.22, 4.87], [9.51, 2.77, 8.88], [6.98, 5.73, 6.81], [3.67, 1.94, 8.34], [0.74, 1.9, 7.09], [5.75, 5.86, 3.71], [6.41, 2.1, 7.79], [4.78, 6.88, 7.98], [4.86, 2.34, 2.45], [8.34, 5.19, 8.76], [9.91, 4.83, 0.92], [8.88, 5.81, 4.6], [10.17, 6.84, 2.84], [4.23, 0.19, 10.8], [5.33, 8.64, 9.8], [1.59, 3.84, 5.51], [3.44, 4.48, 3.91], [8.83, 10.05, 9.19], [6.97, 0.43, 10.0], [0.31, 3.35, 10.65], [3.71, 4.37, 6.7], [5.12, 10.71, 8.48]], "Ta": [[6.07, 4.33, 10.96], [3.27, 8.46, 6.55], [10.05, 2.65, 7.15], [0.77, 9.12, 0.3], [1.06, 7.04, 2.61], [9.44, 4.3, 10.04], [4.69, 7.37, 3.38], [6.79, 9.74, 9.02], [9.88, 10.65, 5.31], [9.14, 5.08, 2.67], [6.51, 9.57, 5.41], [8.67, 10.92, 0.1], [7.08, 7.65, 1.02], [2.48, 2.8, 7.06], [5.31, 1.45, 9.13], [6.5, 6.34, 8.51], [1.03, 5.13, 0.05], [5.15, 4.01, 3.43], [9.75, 8.66, 8.27], [3.82, 1.3, 1.28], [8.88, 5.48, 6.46], [2.32, 0.41, 4.34]], "Ti": [[1.3, 3.83, 3.63], [9.13, 2.02, 2.74], [0.5, 1.58, 0.35], [3.8, 9.58, 9.79], [8.88, 8.03, 4.04], [2.6, 5.55, 5.53]], "Zr": [[7.13, 1.91, 5.89], [3.37, 5.42, 8.5]]}}, "density": {"method": "The volume that VASP's r²SCAN+rVV10 gave after the learned potential's quench.", "known_error": "It was 4% from the measured density (root mean square) in 45 oxide glasses and dense films.", "g_per_cm3": 6.89}, "thermal_conductivity": {"method": "Calculated by the harmonic theory of Allen and Feldman, in r²SCAN+rVV10 without spin, by our plane-wave PAW DFT code. That relaxed the cell's atoms again at its volume, to 0.003 eV/Å, and found its force constants by perturbation theory, at 500 eV and Γ. They were interpolated to 4×4×4 wavevectors, with the long-ranged forces of the Born charges. A mode's diffusivity sums its couplings to the others by the heat flux, and we gave that sum's delta function a Gaussian's standard deviation of 1.1 meV, which is four spacings of the lower half of the modes. The modes have Bose–Einstein statistics, and the structure is frozen at every temperature. Anharmonicity, the long free paths of sound waves, any electrons' heat and a film's interfaces are left out.", "known_error": "It usually reads low, and it failed its check on films. For about 55 bulk oxide glasses at room temperature, it gave a median 0.8 of the measured value, and 0.65 to 1.1 for eight in ten. About a quarter of those were measured as diffusivities, which we multiplied by our own heat capacities. For 19 oxide and nitride films the median was 0.8 too, but that range was 0.5 to 1.6, and it predicted the changes between one laboratory's films no better than assuming none. In–Zn and In–Ga–Zn oxides read 0.45 to 0.75, and no oxide of Hf or Zr could be checked. Other temperatures are nearly unchecked, and the cold values can be much lower still, as Si₃N₄'s was at 100 K.", "at_300_k_w_per_m_k": 0.693, "along_x_y_and_z_at_300_k_w_per_m_k": [0.641, 0.719, 0.72], "by_temperature_w_per_m_k": {"100 K": 0.347, "150 K": 0.473, "200 K": 0.568, "250 K": 0.639, "300 K": 0.693, "400 K": 0.765, "500 K": 0.807, "600 K": 0.834}}, "dielectric_response": {"method": "Perturbation theory in r²SCAN+rVV10 by our DFT code, on a shifted 2×2×2 mesh, with the ions' part from the harmonic modes at Γ. One soft mode can dominate that part in a cell.", "known_error": "These weren't themselves checked against measurements. In 356 oxide cells both constants were a median 2% above those of a method in VASP, whose static constant erred by about 25% against measured oxides. That one was 1.6 to 1.8 times too high for five of nine films with much La or Zr, and only 0.4 to 0.6 of the four highest measured constants, those of Nb₂O₅, SrTa₂O₆, LaLuO₃ and a bismuth borate.", "electronic_dielectric_constant": 4.48, "static_dielectric_constant": 20.3, "mean_born_charges_e": {"O": -2.51, "Ta": 6.27, "Ti": 4.83, "Zr": 5.55}}, "run_times": ["r²SCAN+rVV10 relaxation, perturbation theory with a field and Allen–Feldman sums in our DFT code (101 atoms): 636 s on 16 vCPUs (AMD EPYC)."]}